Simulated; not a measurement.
{"formula": "FeAl2O4", "space_group": "Fd-3m", "property": "relaxed structure and ground state", "method": {"name": "BEEF-vdW", "program": "VASP 6.6.1", "in_general": "The crystal is relaxed with density functional theory in VASP, a plane-wave PAW code, using BEEF-vdW, a nonlocal van der Waals functional that was trained on molecules, solids and surfaces, with spin. DFT starts from a learned potential's guess (PET-MAD or PET-OMat) where that lies near the starting structure, and from the starting structure too where the guess goes far. A few collinear magnetic orders are tried wherever a moment survives, and the relaxation keeps the starting symmetry unless such an order lowers it. All this is at 0 K, for perfectly ordered crystals, without zero-point energy, spin–orbit coupling or a Hubbard U. VASP gives the energies, forces and stresses, and our own optimiser moves the atoms and the cell, with the stress corrected for the finite cutoff."}, "caution": "Some of these results are doubtful; see the notes after them.", "values": {"volume_Å3_per_atom": 9.96, "density_g_per_cm3": 4.14, "formation_energy_eV_per_atom": -2.436, "band_gap_eV": 0.15, "least_direct_gap_eV": 0.15, "magnetic_order": "antiferromagnetic", "net_spin_moment_μB_per_formula_unit": 0.0, "largest_atomic_spin_moment_μB": 3.21}, "structure": {"origin_choice": 2, "cell": {"a": 8.233}, "sites": [["Fe", "8a", 0.125, 0.125, 0.125], ["Al", "16d", 0.5, 0.5, 0.5], ["O", "32e", 0.2654, 0.2654, 0.2654]], "relaxed_in": "BEEF-vdW", "starting_structure": "a calculated one from the Materials Project", "before_relaxation": {"space_group": "Fd-3m", "origin_choice": 2, "cell": {"a": 8.127}, "sites": [["Fe", "8a", 0.125, 0.125, 0.125], ["Al", "16d", 0.5, 0.5, 0.5], ["O", "32e", 0.2652, 0.2652, 0.2652]]}}, "notes_on_the_results": {"notes": ["Relaxed FeAl₂O₄: space group Fd-3m, 14 atoms in the primitive cell, 9.96 Å³ per atom, 4.14 g/cm³", "Neighbours: Fe has 4 O at 2.00 Å [FeO₄ tetrahedron]. Al has 6 O at 1.94 Å [AlO₆ octahedron, angles 82 to 98°]. O has 3 Al at 1.94 Å and 1 Fe at 2.00 Å. The shortest Al–Al distance is 2.91 Å, Fe–Al 3.41 Å and Fe–Fe 3.56 Å.", "Formation energy: −2.436 eV per atom, from ferromagnetic bcc Fe (space group Im-3m), fcc Al (space group Fm-3m) and O₂ molecules.", "Magnetism: antiferromagnetic, with no net moment. Spins are opposed in all of the Fe–Fe pairs at 3.56 Å. The spins form alternating (100) layers, 2.1 Å apart. The moments within atomic spheres, whose radii are about 0.4 of each atom's shortest bond and so grow with it, are Fe ±3.21, O ±0.06 μB.", "This is the lowest state found from 20 collinear starts. On one structure close to the final one, rougher runs with fewer k-points give the states these energies in meV per Fe, by the share of Fe–Fe pairs that are opposed: this order (all at 3.56 Å and none at 5.78 Å), −26; 3/4 at 3.56 Å and half at 5.78 Å, −22; half at 3.56 Å and all at 5.78 Å, −18.1; half at 3.56 Å and none at 5.78 Å, −13.9; parallel, 0. With each relaxed and with the full k-points, this state lies 26 meV per Fe below parallel spins. The list leaves out further states, from −9.5 up.", "The starting symmetry leaves electrons in a partly filled degenerate level, so strains that split it were tried too, and led to this state.", "Parallel spins gain 42 meV per Fe on leaving the crystal's symmetry, under which the electrons share a degenerate level's orbitals equally. That comes from filling some of those orbitals rather than others, together with the distortion, and mostly from the filling if the atoms hardly move. The comparison of the orders allows for it.", "That distortion strains the crystal by up to 1.5% and shifts atoms by up to 0.02 Å, which is averaged out in the structure above.", "Band gap (BEEF-vdW): 0.15 eV, direct, at X. The conduction bands are as low at Γ, to within 0.01 eV."]}, "run_times": {"this_calculation": ["VASP, BEEF-vdW single point, 19 runs (14 atoms): from 32 s (5×5×5 k-mesh, light settings) to 2.8 min (7×7×7 k-mesh, spin-polarised) on 16 vCPUs, summing to 20 min.", "VASP, BEEF-vdW single point, 8 runs (28 atoms, spin-polarised): from 62 s to 4.9 min (both of those: 64 k-points, light settings) on 32 vCPUs, summing to 22 min.", "The learned potential PET-OMat, finite-difference Hessian to precondition DFT's relaxation, 6 runs: from 10 s to 14 s (both of those: 14 atoms) on 4 vCPUs (Intel Xeon), summing to 73 s.", "VASP, BEEF-vdW relaxation, 5 runs (14 atoms, spin-polarised): from 2.7 min (5×5×5 k-mesh, 3 steps) to 7.8 min (5×5×5 k-mesh, 5 steps) on 16 vCPUs, summing to 28 min.", "VASP, BEEF-vdW relaxation (28 atoms, 36 k-points, spin-polarised, 4 steps): 11 min on 32 vCPUs (AMD EPYC).", "VASP, BEEF-vdW single point with band energies (14 atoms, 5×5×5 k-mesh, bands at 97 k-points, spin-polarised): 3.0 min on 16 vCPUs (Intel Xeon).", "Together these used 31 vCPU-hours."]}}